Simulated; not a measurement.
{"formula": "PbBrCl", "space_group": "Pnma", "property": "infrared spectrum", "method": {"name": "r²SCAN+rVV10, from the harmonic vibrations at Γ and the Born charges, with the response to a field in r²SCAN", "program": "dft", "known_error": "In our tests of r²SCAN on 200 measured infrared and Raman lines of 41 crystals, half of the frequencies were within 1.6% and nine in ten within 7%, soft ones worst, but no intensity was compared with a measurement."}, "notes": ["By symmetry, the optical modes are 6Ag + 3B1g + 6B2g + 3B3g, seen in Raman spectra alone; 5B1u + 2B2u + 5B3u, seen in infrared spectra alone; and 3Au, seen in neither.", "The lines are at their harmonic, transverse frequencies. Stability away from Γ wasn't calculated. Intensities are areas, averaged over directions and for a mole of the formula as it's written. A relative one has the largest as 100, and is null where symmetry forbids the line. Brackets give the direction of the field that is absorbed. Only the main shares of the kinetic energy are given.", "The values leave out spin–orbit coupling.", "The remaining notes are on the crystal's structure and ground state.", "Without spin–orbit coupling, the gap in r²SCAN+rVV10 of a halide of Tl or Pb is typically about 10% too narrow.", "With spin–orbit coupling a gap in r²SCAN+rVV10 is usually too narrow, so it needn't be nearer the real one than the gap without."], "caution": "The crystal's structure or ground state is in some doubt; see the notes after the results.", "structure": {"cell": {"a": 7.755, "b": 4.572, "c": 9.179}, "sites": [["Pb", "4c", 0.247, 0.25, 0.1045], ["Br", "4c", 0.4719, 0.25, 0.8318], ["Cl", "4c", 0.3585, 0.25, 0.4318]], "relaxed_in": "r²SCAN+rVV10", "starting_structure": "a calculated one from the Materials Project"}, "values": {"infrared_active_lines": 12, "strongest_line_cm-1": 49, "its_intensity_km_per_mol": 168, "total_intensity_km_per_mol": 657, "highest_polar_longitudinal_frequency_cm-1": 210, "lines": [{"frequency_cm-1": 26, "symmetry": "B1g", "relative_intensity": null, "raman_active": true, "kinetic_energy": "Pb 99%"}, {"frequency_cm-1": 27, "symmetry": "Au", "relative_intensity": null, "raman_active": false, "kinetic_energy": "Pb 92%"}, {"frequency_cm-1": 34, "symmetry": "B3g", "relative_intensity": null, "raman_active": true, "kinetic_energy": "Pb 99%"}, {"frequency_cm-1": 35, "symmetry": "Ag", "relative_intensity": null, "raman_active": true, "kinetic_energy": "Pb 97%"}, {"frequency_cm-1": 36, "symmetry": "B1u (∥ c)", "relative_intensity": 9, "raman_active": false, "kinetic_energy": "Pb 73%, Br 21%"}, {"frequency_cm-1": 42, "symmetry": "B3u (∥ a)", "relative_intensity": 78, "raman_active": false, "kinetic_energy": "Br 51%, Pb 39%"}, {"frequency_cm-1": 49, "symmetry": "B2u (∥ b)", "relative_intensity": 100, "raman_active": false, "kinetic_energy": "Br 59%, Pb 34%"}, {"frequency_cm-1": 58, "symmetry": "Ag", "relative_intensity": null, "raman_active": true, "kinetic_energy": "Pb 98%"}, {"frequency_cm-1": 64, "symmetry": "B1u (∥ c)", "relative_intensity": 37, "raman_active": false, "kinetic_energy": "Br 51%, Pb 43%"}, {"frequency_cm-1": 73, "symmetry": "B3u (∥ a)", "relative_intensity": 29, "raman_active": false, "kinetic_energy": "Pb 58%, Br 38%"}, {"frequency_cm-1": 73, "symmetry": "B2g", "relative_intensity": null, "raman_active": true, "kinetic_energy": "Pb 95%"}, {"frequency_cm-1": 82, "symmetry": "Au", "relative_intensity": null, "raman_active": false, "kinetic_energy": "Br 93%"}, {"frequency_cm-1": 83, "symmetry": "Ag", "relative_intensity": null, "raman_active": true, "kinetic_energy": "Br 94%"}, {"frequency_cm-1": 85, "symmetry": "B2g", "relative_intensity": null, "raman_active": true, "kinetic_energy": "Br 57%, Pb 36%"}, {"frequency_cm-1": 86, "symmetry": "B1u (∥ c)", "relative_intensity": 36, "raman_active": false, "kinetic_energy": "Br 54%, Cl 28%, Pb 18%"}, {"frequency_cm-1": 89, "symmetry": "B2g", "relative_intensity": null, "raman_active": true, "kinetic_energy": "Pb 57%, Br 41%"}, {"frequency_cm-1": 89, "symmetry": "B1g", "relative_intensity": null, "raman_active": true, "kinetic_energy": "Br 99%"}, {"frequency_cm-1": 94, "symmetry": "B3u (∥ a)", "relative_intensity": 3, "raman_active": false, "kinetic_energy": "Br 53%, Pb 31%, Cl 16%"}, {"frequency_cm-1": 96, "symmetry": "B3g", "relative_intensity": null, "raman_active": true, "kinetic_energy": "Br 100%"}, {"frequency_cm-1": 104, "symmetry": "Ag", "relative_intensity": null, "raman_active": true, "kinetic_energy": "Br 94%"}, {"frequency_cm-1": 117, "symmetry": "B2g", "relative_intensity": null, "raman_active": true, "kinetic_energy": "Br 89%"}, {"frequency_cm-1": 137, "symmetry": "B3u (∥ a)", "relative_intensity": 9, "raman_active": false, "kinetic_energy": "Cl 77%, Br 21%"}, {"frequency_cm-1": 148, "symmetry": "Au", "relative_intensity": null, "raman_active": false, "kinetic_energy": "Cl 96%"}, {"frequency_cm-1": 153, "symmetry": "B1u (∥ c)", "relative_intensity": 14, "raman_active": false, "kinetic_energy": "Cl 68%, Br 31%"}, {"frequency_cm-1": 154, "symmetry": "Ag", "relative_intensity": null, "raman_active": true, "kinetic_energy": "Cl 94%"}, {"frequency_cm-1": 160, "symmetry": "B2u (∥ b)", "relative_intensity": 43, "raman_active": false, "kinetic_energy": "Cl 83%, Br 16%"}, {"frequency_cm-1": 169, "symmetry": "B1u (∥ c)", "relative_intensity": 23, "raman_active": false, "kinetic_energy": "Cl 80%, Br 18%"}, {"frequency_cm-1": 171, "symmetry": "B2g", "relative_intensity": null, "raman_active": true, "kinetic_energy": "Cl 97%"}, {"frequency_cm-1": 176, "symmetry": "Ag", "relative_intensity": null, "raman_active": true, "kinetic_energy": "Cl 94%"}, {"frequency_cm-1": 181, "symmetry": "B2g", "relative_intensity": null, "raman_active": true, "kinetic_energy": "Cl 93%"}, {"frequency_cm-1": 184, "symmetry": "B1g", "relative_intensity": null, "raman_active": true, "kinetic_energy": "Cl 98%"}, {"frequency_cm-1": 188, "symmetry": "B3g", "relative_intensity": null, "raman_active": true, "kinetic_energy": "Cl 99%"}, {"frequency_cm-1": 199, "symmetry": "B3u (∥ a)", "relative_intensity": 10, "raman_active": false, "kinetic_energy": "Cl 82%"}]}, "ground_state": {"method": "r²SCAN+rVV10", "program": "dft", "energy_above_hull_meV_per_atom": 0, "magnetic_order": "none"}, "notes_on_the_results": {"notes": ["The Born charges, as means over directions and each element's atoms, are 3.82 for Pb, −1.86 for Br and −1.96 for Cl.", "The remaining notes are on the crystal's structure and ground state.", "Learned potentials relaxed some other structures of this formula and put them higher, and DFT didn't calculate them, so one may still be lower."]}, "run_times": {"this_property": ["r²SCAN+rVV10 finite-difference Γ-point phonons with their ground state (12 atoms, 45 k-points): 43 s on 16 vCPUs (AMD EPYC).", "r²SCAN DFPT permittivity and Born charges with their ground state (12 atoms, 45 k-points, further k-points of its own for the field's response): 15 s on 16 vCPUs (AMD EPYC).", "Together these used 15 vCPU-minutes."]}}